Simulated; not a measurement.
{"formula": "CuGaTe2", "space_group": "I-42d", "property": "the elastic constants, and the bulk, shear and Young's moduli, in HSE06+D3", "method": {"name": "small strains in HSE06, starting from the crystal as relaxed in HSE06+D3", "program": "dft", "run_in": "HSE06+D3", "as_run": ["The DFT code strained the relaxed crystal in HSE06+D3. Its stresses are corrected for a coarse k-mesh by runs of r²SCAN+rVV10."], "in_general": "The crystal is relaxed in HSE06, with D3 dispersion if its ground state is in HSE06+D3 or has layers, chains or molecules, and strained slightly along each independent direction, in its magnetic order. Each cell's atoms are relaxed on a coarse k-mesh, and r²SCAN's change of stress on a fine one corrects for that, except in magnetic, correlated or nearly gapless insulators. The moduli are Hill's means at 0 K. The DFT code relaxes the crystal and each strained cell's atoms, and gives the stresses. Our own scripts combine them and fit the constants."}, "notes": ["The DFT code strained the relaxed crystal in HSE06+D3. Its stresses are corrected for a coarse k-mesh by runs of r²SCAN+rVV10."], "values": {"bulk_modulus_in_HSE06+D3_in_GPa": 61, "shear_modulus_in_HSE06+D3_in_GPa": 28, "Young's_modulus_in_HSE06+D3_in_GPa": 73}, "structure": {"cell": {"a": 5.957, "c": 11.826}, "sites": [["Cu", "4a", 0, 0, 0], ["Ga", "4b", 0, 0, 0.5], ["Te", "8d", 0.2418, 0.25, 0.125]], "relaxed_in": "HSE06+D3", "starting_structure": "a calculated one from the Materials Project"}, "notes_on_the_results": {"notes": ["Elastic constants in GPa (atoms relaxed under strains of about 1%, x along a and y in the plane of a and b): C₁₁ = 84.5, C₁₂ = 48.5, C₁₃ = 49.2, C₃₃ = 84.7, C₄₄ = 38.3, C₆₆ = 38.3.", "A polycrystal, by Hill's mean: bulk modulus 60.8 GPa, shear modulus 28.2 GPa, Young's modulus 73.2 GPa, Poisson's ratio 0.30.", "Held at the hybrid's lattice and not its own, and with its atoms relaxed, r²SCAN+rVV10 gives a bulk modulus of 65.2 GPa and a shear modulus of 28.7 GPa."]}, "run_times": {"this_calculation": ["r²SCAN+rVV10 relaxation in a fixed cell for the elastic constants, 5 runs (8 atoms, 245 k-points): from 28 s (3 steps) to 77 s (5 steps) on 16 vCPUs, summing to 4.5 min.", "HSE06+D3 relaxation in a fixed cell for the elastic constants, 4 runs (8 atoms, 75 k-points): from 2.6 min to 6.0 min (both of those: 3 steps) on 16 vCPUs (AMD EPYC), summing to 16 min.", "r²SCAN+rVV10 single point for the elastic constants, 6 runs (8 atoms): from 17 s (75 k-points) to 27 s (245 k-points) on 4 vCPUs (AMD EPYC), summing to 2.1 min.", "r²SCAN+rVV10 single point for the elastic constants, 2 runs (8 atoms, 245 k-points): 10 to 11 s each on 16 vCPUs (AMD EPYC).", "Together these used 5.8 vCPU-hours."]}}